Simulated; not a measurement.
{"formula": "Tl3V5O14", "space_group": "P31m", "property": "Bader charges", "method": {"name": "r²SCAN, with Bader's analysis of the density", "program": "our DFT code", "known_error": "In our tests on over 100 crystals, our DFT code's and VASP's mean charges of an element differed by 0.01 e in the median, and by about 0.3 e at most, in perchlorates, where our DFT code's match a calculation with all the electrons."}, "notes": ["Sites are numbered by element in the order of the structure's list, and are given only where an element's atoms differ by 0.05 e or more.", "A Bader charge is not an oxidation state: in a salt it's usually smaller, and in an alloy it also counts how the atoms share the space.", "Our own script averages the atoms' charges, and gives any maximum of the density on a bond between two like atoms of a non-metal or metalloid to those atoms.", "The values leave out spin–orbit coupling.", "The remaining notes are on the crystal's structure and ground state.", "In our tests on thirteen oxides of pentavalent V, the gap in r²SCAN was from 13% narrower than the measured one to 30% wider, and more often wider."], "values": {"mean_charges_e": {"Tl": 0.87, "V": 2.29, "O": -1.0}, "charges_of_unlike_sites_e": {"V1": 2.25, "V2": 2.31, "O1": -0.95, "O2": -1.04, "O3": -0.82, "O4": -1.09}, "mean_basin_volumes_Å3": {"Tl": 27.9, "V": 7.3, "O": 15.5}}, "structure": {"cell": {"a": 8.685, "c": 5.183}, "sites": [["Tl", "3c", 0.3889, 0, 0], ["V", "2b", "1/3", "2/3", 0.4713], ["V", "3c", 0.7719, 0, 0.4792], ["O", "2b", "1/3", "2/3", 0.7857], ["O", "3c", 0.1676, 0, 0.409], ["O", "3c", 0.7539, 0, 0.7856], ["O", "6d", 0.1688, 0.7072, 0.3558]], "relaxed_in": "r²SCAN", "starting_structure": "a measured one from the Crystallography Open Database"}, "ground_state": {"method": "r²SCAN", "program": "our DFT code", "energy_above_hull_meV_per_atom": 0, "magnetic_order": "none"}, "run_times": {"this_property": ["Our DFT code, r²SCAN single point with Bader charges (22 atoms, 175 k-points): 15 s on 16 vCPUs (AMD EPYC)."]}}